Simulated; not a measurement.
{"formula": "LaGaN", "space_group": "R-3m", "property": "band gap", "method": {"name": "HSE06, without phonons or spin–orbit coupling", "program": "dft", "known_error": "In our tests HSE06 closed several narrow gaps, of up to 0.3 eV, and an optical one of 0.75 eV. A zero can also be false where the real crystal has a lower symmetry."}, "notes": ["The calculation keeps the crystal's symmetry, so it could miss a gap that needs orbitals or charges to order, or atoms to pair."], "caution": "The crystal's structure or ground state is in some doubt; see the notes after the results.", "structure": {"cell": {"a": 4.38, "c": 20.887}, "sites": [["La", "6c", 0, 0, 0.1036], ["Ga", "6c", 0, 0, 0.3183], ["N", "6c", 0, 0, 0.2198]], "relaxed_in": "r²SCAN", "starting_structure": "a guess, made by putting other elements into another crystal's structure, and relaxing or resizing it with learned potentials"}, "values": {"band_gap_eV": 0.0}, "ground_state": {"method": "r²SCAN", "program": "dft", "energy_above_hull_meV_per_atom": 0, "band_gap_eV": 0.0, "magnetic_order": "none"}, "notes_on_the_results": {"notes": ["The valence and conduction bands overlap, by at least 0.27 eV.", "The remaining notes are on the crystal's structure and ground state.", "The ground state's bands, in r²SCAN, touch or overlap only slightly, and that functional can close a real gap."]}, "run_times": {"this_property": ["HSE06 single point with band energies (6 atoms, 196 k-points, bands at 7 k-points): 1.8 min on 16 vCPUs (AMD EPYC)."]}}